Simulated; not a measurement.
{"fragment": "NH3", "formula": "H3N", "face": "CoSi₂(111)", "about": "Part of a network of reactions for the thermal atomic layer deposition of CoSi2 on itself. The slab was cut from the crystal at rev-vdW-DF2's lattice (a = 5.349 Å), and is 10.7 Å thick, with its lowest 50% of atoms held and Si outermost. In rev-vdW-DF2 it had the lowest surface energy of 18 endings of 9 low-index faces that aren't polar, each in its smallest cell, at chemical potentials midway between those of the film's equilibria with its two neighbouring solids. In rev-vdW-DF2's tests of this slab with Cl, CO and an adatom, a finer k-mesh than the energies' moved an energy of adsorption by up to 0.02 eV (1.6%), a wider cell (where the site was the same) by 0.01 eV (1.2%), and more held layers by 0.09 eV (7.5%), where the percentages are of those energies' mean size.", "method": "Plane-wave PAW DFT. rev-vdW-DF2 made the structures and vibrations, from starts that learned potentials proposed, and r²SCAN+rVV10, optB88-vdW and RPBE are single points on those structures. optB88-vdW is close kin to rev-vdW-DF2, so their agreement shows little, and RPBE has no dispersion, so it binds large fragments too weakly. A star marks what is adsorbed. Each fragment is alone in its cell on a clean face, where a film that grows is crowded and rough. Energies are electronic, with no zero-point energy unless they say so. The slab is Co36Si72, with its lowest 54 atoms held, in a cell of 1.12 nm² by 25 Å, with a dipole correction. Its k-mesh is 2×2 shifted for structures and 3×3 shifted for energies, which are extrapolated from a Gaussian smearing of 0.2 eV. Each energy had a search for lower electronic states. rev-vdW-DF2's also tested for a magnet, and the other methods have spin only where it found one. Free molecules and solids were relaxed in rev-vdW-DF2 too, in cells and meshes of their own, and each method has one cutoff for them and the slab. Atoms count as bonded within 1.22 times the sum of their covalent radii plus 0.1 Å, and hollows of different stacking aren't told apart. Wavenumbers are with the slab held still, so by the reduced mass the stretch of a bond to one of its atoms is too low, by up to about half where that atom is much the lighter.", "search": "The learned potential PET-MAD relaxed 32 starts, which were made by docking it at random sites. It then tried 16 changes to the lowest. Another learned potential relaxed 96 more starts. DFT relaxed 2 of the proposed structures.", "known_errors": ["Against 9 binding energies of H, O and small molecules on Ru, Rh and Ir, derived from measurements, the mean absolute error was 0.33 eV (29% of the mean size) in rev-vdW-DF2, 0.49 (43%) in r²SCAN+rVV10, 0.33 (29%) in optB88-vdW and 0.29 (25%) in RPBE. In rev-vdW-DF2, all of them were too strong. RPBE's error is mostly that of NH₃ and two alkanes, which it binds too weakly or not at all. In rev-vdW-DF2, 7 differences between them of over 0.2 eV (0.61 on average) were 25% off, and 100% had the right sign. So rev-vdW-DF2 missed our pass mark (0.2 eV and 25%, with differences under 50% off and 85% right in sign). Trends between faces are barely tested. No measured case had a halogen, a precursor or a large ligand, or was on Mo or a compound.", "A random 75 early fragments were searched again, about three times as hard and from another seed. In rev-vdW-DF2 that found a state over 0.1 eV lower (3% of a mean formation energy) in 6 of them, by at most 0.8 eV. The larger ones among them had had about 50 to 65 starts on PET-MAD, where later ones have 112."], "adsorption_energy_eV": {"reaction": "NH3(g) → NH3*", "rev-vdW-DF2": -0.87, "r²SCAN+rVV10": -1.08, "optB88-vdW": -0.84, "RPBE": -0.47, "range": "0.61 eV, 75% of their mean size (0.24 eV without RPBE)", "signs": "agree"}, "desorption": {"about": "Whole, by detailed balance with an ideal gas, assuming that every collision sticks with no barrier, on 15 sites a nm². It may react sooner. The adsorbate's atoms vibrate harmonically on a rigid slab, with imaginary modes and those under 50 cm⁻¹ raised to that, which understates the entropy of what is loosely bound.", "°C": [200, 300, 400], "rev-vdW-DF2_zero_point_change_on_adsorbing_eV": 0.11, "free_energy_of_adsorption_at_10_Pa_eV": {"rev-vdW-DF2": [0.28, 0.5, 0.71], "r²SCAN+rVV10": [0.07, 0.29, 0.5], "optB88-vdW": [0.31, 0.53, 0.75], "RPBE": [0.68, 0.9, 1.12]}, "log10_rate_constant_per_s": {"rev-vdW-DF2": [7.2, 8.6, 9.6], "r²SCAN+rVV10": [5.0, 6.8, 8.0], "optB88-vdW": [7.6, 8.9, 9.8], "RPBE": [11.5, 12.1, 12.6], "range": [6.5, 5.3, 4.6], "range_without_RPBE": [2.6, 2.1, 1.8]}}, "in_rev-vdW-DF2": {"bonded": "N to 1 Si", "bonds_to_the_slab_Å": {"N1–Si(s)": [1.99]}, "own_bonds_Å": {"N1–H2": 1.03, "N1–H3": 1.03, "N1–H4": 1.03}, "bader_charge_e": 0.02, "bader_charges_e": {"N1": -1.2, "H2": 0.41, "H3": 0.41, "H4": 0.41}, "work_function_eV": {"clean": 5.15, "with_it": 4.09}, "largest_move_of_a_slab_atom_Å": 0.04, "wavenumbers_cm-1": "81 82 137 326 685 685 1228 1561 1562 3275 3397 3398", "structure_Å": "N1 0.00 0.00 1.95; H2 -0.01 0.97 2.30; H3 0.84 -0.48 2.30; H4 -0.84 -0.49 2.30; Si(s) 0.00 0.00 -0.04"}, "run_times": ["a search for a fragment's poses with the learned potential PET-MAD (112 atoms): 198 s on 16 vCPUs (AMD EPYC).", "relaxations with a learned potential, and not DFT (112 atoms): 8 s on one shared H100.", "rev-vdW-DF2 relaxation of a slab, 3 runs (108 to 112 atoms): 32 to 132 s each on 16 vCPUs (AMD EPYC).", "rev-vdW-DF2 single point on a slab, with a search for lower electronic states, 3 runs (108 to 112 atoms): 21 to 412 s each on 16 vCPUs (AMD EPYC).", "r²SCAN+rVV10 single point on a slab, with a search for lower electronic states, 2 runs (108 to 112 atoms): 135 to 225 s each on 16 vCPUs (AMD EPYC).", "optB88-vdW single point on a slab, with a search for lower electronic states, 2 runs (108 to 112 atoms): 38 to 62 s each on 16 vCPUs (AMD EPYC).", "RPBE single point on a slab, with a search for lower electronic states, 2 runs (108 to 112 atoms): 31 to 68 s each on 16 vCPUs (AMD EPYC).", "rev-vdW-DF2 force constants of an adsorbate by finite differences in the DFT code (112 atoms): 408 s on 16 vCPUs (AMD EPYC)."]}